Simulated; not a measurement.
{"formula": "TlTiVF6", "space_group": "C2/c", "property": "orbital make-up of the electronic states", "method": {"name": "r²SCAN+U (U = 1.4 eV on Ti and 1 eV on V), with Löwdin's projections of the states", "program": "our DFT code", "known_error": "In our tests on eleven compounds of Cr to Ni, VASP's U, which acts on other orbitals than our DFT code's, gave the d states 1 to 9 points more of the valence edge, in one made the lowest empty state another band's, and moved the d states' centre up by up to 0.4 eV and the anion's p down by up to 0.6 in the five where those were compared, while another choice of orbitals often changes a share by 10 to 60% of itself."}, "notes": ["Our DFT code projects the states on free atoms' orbitals, made orthogonal by Löwdin's method, and our own script averages over energy, so counts and shares are approximate.", "A shell's centre is the mean energy of the middle 80% of its filled states, over all its element's atoms, and its marks are the means around their 10% and 90% points. Its count includes its share of the bonds, so a formally empty shell has one too.", "What a shell has below the lowest energy that is counted, as in the 2s bands of N, O and F, is left out, so its count can be short.", "Energies are from the valence-band top, and states are counted down to −12 eV, or −17 for Tl 6s. A shell may have gaps between its marks, so its centre is a mean and needn't be a level. Weight in a distant band can pull a mark far out, and the centre too.", "The U lowers the filled states of the shell that it acts on and raises the empty ones, so these figures depend on its size.", "The shares of the highest filled and the lowest empty state are means over any states that are degenerate with them. Those within 0.3 eV can differ, since a flatter band nearby can outweigh that state.", "The rest of the states lies in shells that aren't named, such as most elements' outer s, or in no orbital, as between the atoms. Most metals' empty p shells aren't projected on, so their neighbours' counts and shares take in part of that weight.", "These states are calculated without spin–orbit coupling, which would split Tl 6p.", "The remaining notes are on the crystal's structure and ground state.", "The crystal's structure is within 0.1 Å of space group P-31c.", "In our tests on five chlorides and bromides, the gap in r²SCAN with a U was up to 1.5 eV too narrow. We have tested no fluoride, whose gap may be several eV too narrow.", "r²SCAN+U can choose the wrong magnetic order, or give one to a crystal that really has none.", "With a U, an order of the d orbitals can distort a crystal far more than it really does."], "caution": "The crystal's structure or ground state is in some doubt; see the notes after the results.", "structure": {"cell": {"a": 5.488, "b": 9.577, "c": 11.827, "beta": 90.19}, "sites": [["Tl", "4a", 0, 0, 0], ["Ti", "4e", 0, 0.3348, 0.25], ["V", "4e", 0, 0.6681, 0.25], ["F", "8f", 0.126, 0.4939, 0.1605], ["F", "8f", 0.1722, 0.1908, 0.1607], ["F", "8f", 0.1934, 0.184, 0.6579]], "relaxed_in": "r²SCAN+U (U = 1.4 eV on Ti and 1 eV on V)", "starting_structure": "a calculated one from the Alexandria database"}, "values": {"filled_shells": {"Tl 6s": {"electrons_per_atom": 1.9, "centre_eV": -4.61, "lower_mark_eV": -7.7, "upper_mark_eV": -3.6}, "Tl 6p": {"electrons_per_atom": 0.3, "centre_eV": -6.5, "lower_mark_eV": -7.4, "upper_mark_eV": -5.2}, "Ti 3d": {"electrons_per_atom": 1.9, "centre_eV": -4.06, "lower_mark_eV": -7.4, "upper_mark_eV": -0.6}, "V 3d": {"electrons_per_atom": 3.4, "centre_eV": -0.72, "lower_mark_eV": -6.5, "upper_mark_eV": 0.0}, "F 2p": {"electrons_per_atom": 5.6, "centre_eV": -6.28, "lower_mark_eV": -7.4, "upper_mark_eV": -5.4}}, "shares_within_0.3_eV_of_the_valence_band_top_percent": {"V 3d": 91, "F 2p": 7, "Ti 3d": 1, "the rest": 1}, "shares_within_0.3_eV_of_the_conduction_band_bottom_percent": {"Ti 3d": 88, "F 2p": 9, "Tl 6p": 1, "the rest": 2}, "shares_of_the_highest_filled_state_percent": {"V 3d": 88, "F 2p": 9, "Ti 3d": 2, "the rest": 1}, "shares_of_the_lowest_empty_state_percent": {"Ti 3d": 87, "F 2p": 8, "Tl 6p": 3, "the rest": 2}}, "ground_state": {"method": "r²SCAN+U", "program": "our DFT code", "energy_above_hull_meV_per_atom": 55, "magnetic_order": "antiferromagnetic"}, "notes_on_the_results": {"notes": ["The remaining notes are on the crystal's structure and ground state.", "The crystal's relaxation began in space group P-31c with 18 atoms in the primitive cell, and didn't keep that symmetry.", "The electrons with a U may settle in several states, and this is the lowest that a search found in this cell."]}, "run_times": {"this_property": ["Our DFT code, r²SCAN+U single point with density of states (36 atoms, 45 k-points, 385-point k-mesh for the density of states, spin-polarised): 4.6 min on 16 vCPUs (AMD EPYC)."]}}